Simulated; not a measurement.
{"material": "amorphous SiO₂/largely crystalline HfO₂ with an oxide layer of Sm, at 10.9×10¹⁴ cations/cm²", "family": "thinner and thicker dipole layers between amorphous silica and largely crystalline hafnia", "design": {"dopant": "Sm", "codopant": null, "share": 50, "cations": 12}, "added_cations_1e14_per_cm2": {"Sm": 10.88}, "method": "Learned potentials made this structure. NEP89 quenched the two films, and PET-MAD relaxed them, and then, with every mass set to 25 u, melted the middle of the stack at 5000 K, held it at 3200 K for 4.5 ps, cooled it to 1400 K in 9 ps and then to 100 K, and relaxed it. r²SCAN in our DFT code at 500 eV (PAW, Γ point, dipole correction) then relaxed it for up to 12 steps, towards 0.12 eV/Å. Atoms tagged 0 stayed where the potentials put them, and those tagged 2 moved as one body. The undoped stacks' and crystalline oxides' values were calculated beforehand in our DFT code, with the same PAW files. A threshold shift is the vacuum step of a blank, which is the same stack with a layer of HfO₂, less this stack's. The learned potential is poor for open 4f shells, so it melted Y in place of Sm, and only the DFT relaxation tells the two apart. There Sm is trivalent, with its 4f electrons held in the core, so their levels are left out of the gap. The blank's layer has as many cations as this one. What HSE06 adds to the blank is taken from a blank with eight. No cell was tested for whether bonds still join the silica to the hafnia.", "check_against_measurements": "At this dose the method failed its check. With La, Al and Y, mean shifts from the blank were 0.37 V off, where predicting no shift gives 0.29, though the three came out in the measured order. From the stack with no layer, which wasn't the check's zero, they were 0.20 V off. The measured values were interpolated or scaled from other doses, and the other elements and quantities are unchecked at this one. No measured shift was compared for Sm.", "limits": "There is no silicon channel, gate metal or fixed charge, and the layer was put at the interface by hand. The potentials have no explicit long-range electrostatics. PET-MAD's energies favour large dipoles more than r²SCAN's do, so it probably exaggerates differences between layers. The slab's free faces can set its gap. The melt's height is fixed by an assumed volume for each oxide, which the added thickness mostly repeats.", "note": "This is one small glass. Its step scatters from glass to glass by 0.6 to 1.2 V, depending on the layer, so only the mean of many is a prediction. A state's shares are as our DFT code divides it among the atoms, and another division would give other shares.", "caution": "Some of these results are doubtful; see the notes after them.", "zero_of_the_shifts": "The blank only adds HfO₂ to HfO₂, which should shift nothing, yet its vacuum step lies 0.41 ± 0.05 V from that of the stack with no layer, for an unknown cause. So the zero of these shifts is unsure by about that much, and those from the blank were mostly more negative than the measured ones.", "threshold_shift_of_all_cells_V": {"mean": -0.687, "standard_error": 0.083, "cells": 125, "mean_from_the_stack_with_no_layer": -0.275}, "r2SCAN": {"vacuum_step_hafnia_less_silica_eV": -0.802, "slab_gap_eV": 4.381, "highest_filled_state_shares": {"O": 0.95, "Si": 0.0, "Hf": 0.03, "Sm": 0.02}, "lowest_empty_state_shares": {"O": 0.4, "Si": 0.0, "Hf": 0.6, "Sm": 0.0}, "threshold_shift_V": -0.975, "largest_force_left_eV_per_angstrom": 0.072, "dopants": {"Sm": {"effective_coordination_number": 5.7, "oxygen_bond_angstrom": 2.336, "share_of_its_oxygens_on_Si": 0.48, "share_of_its_oxygens_on_Hf": 0.5}}, "Si_O_Si_bridges": 39, "oxygens_on_one_Si": 18, "O_O_bonds": 0}, "structure_from_the_learned_potentials": {"cell_angstrom": [10.5, 10.5, 31.0], "elements": "O Si O Si O O O O O O Si O Si O O O O Si O Si O O O Si O O Si O O O O Si Si Si O O Si O Si O O O O O O O Si Si Si O Si O Si Si O Si O O O O Si O Si Si O O O O O O Si O O Hf O O O O O O O Hf O O Hf O O Hf Hf Hf Hf O O O O O Hf O O O O O Hf O Hf Hf Hf O Hf O Hf Hf O O O Hf O Hf Hf O O O O Hf O O O O O O Hf O O Hf O O Hf O O Hf Hf O O O O Sm Sm O O Sm O O Sm O O Sm Sm O O O O O O O O Sm Sm Sm O O Sm Sm O Sm", "tags": "100011000101101101011011100110011111000111001110001001111000010000000100112112122211122211122211212112212121122112112112212212222112221121122211111111111111111111111111111111", "positions_angstrom": [[1.028, 3.195, 10.268], [8.499, 0.38, 6.519], [6.005, 5.307, 8.111], [9.253, 5.872, 7.054], [6.99, 1.84, 12.052], [6.85, 3.774, 10.144], [2.183, 1.842, 8.299], [8.112, 10.235, 7.962], [0.698, 2.908, 6.379], [6.657, 9.071, 9.75], [9.8, 2.844, 7.226], [9.984, 5.346, 10.452], [0.953, 1.777, 9.372], [5.594, 0.103, 7.492], [3.377, 4.281, 12.155], [8.537, 9.786, 11.715], [1.512, 9.627, 7.968], [7.504, 8.673, 11.148], [10.091, 1.973, 8.562], [9.519, 6.797, 9.894], [4.298, 4.284, 9.679], [7.318, 10.379, 5.507], [6.386, 0.998, 9.791], [3.708, 5.227, 10.869], [5.395, 10.42, 12.372], [7.854, 5.862, 6.221], [1.434, 7.113, 6.204], [10.499, 7.28, 16.573], [2.804, 8.332, 9.932], [1.994, 0.681, 5.939], [9.397, 4.352, 7.592], [3.855, 7.317, 15.095], [0.61, 2.69, 13.885], [6.569, 3.365, 14.383], [6.988, 4.214, 12.862], [3.769, 8.754, 14.369], [5.011, 2.874, 6.304], [5.503, 6.865, 6.003], [4.252, 7.87, 6.011], [8.289, 7.271, 10.781], [5.05, 2.78, 14.229], [1.115, 0.677, 10.496], [9.069, 6.907, 8.317], [4.816, 9.271, 5.295], [0.299, 7.754, 10.25], [2.199, 5.797, 10.431], [7.46, 3.311, 11.561], [2.5, 8.381, 8.36], [2.096, 2.129, 6.695], [8.59, 2.023, 6.496], [1.785, 7.31, 10.781], [5.71, 4.23, 5.722], [5.738, 3.947, 8.987], [10.418, 3.988, 11.19], [9.039, 3.179, 11.364], [5.733, 1.079, 11.291], [0.601, 3.913, 12.672], [1.685, 7.072, 7.824], [0.053, 6.23, 6.086], [9.991, 10.393, 6.212], [1.025, 9.971, 6.438], [4.446, 1.964, 11.11], [6.66, 10.376, 8.674], [6.28, 5.552, 6.51], [3.852, 8.416, 7.478], [5.303, 1.534, 5.422], [3.381, 3.003, 6.27], [5.571, 2.79, 7.848], [1.128, 8.597, 5.609], [4.594, 6.49, 11.219], [5.718, 0.02, 5.869], [2.946, 6.941, 5.518], [3.216, 3.073, 20.307], [1.373, 9.307, 20.256], [6.425, 9.302, 23.885], [8.986, 6.546, 14.485], [1.202, 5.301, 22.04], [6.423, 4.055, 23.886], [0.963, 7.85, 21.62], [8.176, 3.729, 25.697], [8.175, 8.98, 25.698], [4.673, 5.169, 24.18], [4.436, 4.845, 17.902], [8.507, 2.46, 21.104], [9.88, 1.15, 21.554], [9.924, 9.303, 23.881], [1.182, 1.287, 25.645], [8.174, 10.418, 24.171], [4.608, 4.529, 19.893], [2.771, 1.505, 21.477], [6.549, 6.598, 21.419], [9.927, 1.328, 23.69], [4.676, 1.287, 25.644], [2.921, 4.056, 23.887], [5.794, 3.32, 20.914], [4.774, 0.118, 16.119], [4.675, 10.417, 24.172], [4.612, 0.446, 21.964], [1.172, 3.727, 25.705], [7.602, 9.93, 15.566], [2.572, 0.102, 12.714], [6.424, 6.579, 23.695], [2.924, 7.833, 25.276], [8.146, 5.54, 22.107], [2.923, 2.58, 25.272], [4.814, 9.737, 20.236], [9.924, 2.582, 25.273], [8.718, 7.582, 20.422], [8.969, 8.255, 15.631], [1.17, 8.98, 25.699], [1.174, 5.167, 24.179], [9.916, 6.442, 21.599], [10.092, 10.325, 19.999], [2.926, 1.333, 23.684], [8.167, 0.046, 22.061], [2.728, 6.704, 21.616], [4.67, 3.727, 25.7], [9.706, 6.961, 18.455], [5.982, 9.214, 16.588], [9.927, 4.052, 23.886], [8.167, 1.29, 25.642], [6.375, 0.603, 19.99], [1.18, 6.539, 25.648], [1.173, 10.419, 24.171], [2.887, 0.218, 19.903], [2.929, 6.583, 23.692], [2.922, 9.307, 23.89], [9.924, 6.579, 23.695], [8.176, 6.539, 25.65], [10.091, 5.486, 19.907], [6.714, 1.745, 21.549], [6.422, 1.329, 23.686], [4.675, 8.976, 25.698], [6.425, 7.831, 25.277], [4.716, 6.434, 14.01], [1.102, 7.909, 18.857], [9.924, 7.835, 25.274], [4.657, 5.736, 21.858], [6.17, 8.503, 21.133], [6.422, 2.582, 25.27], [8.176, 5.169, 24.177], [4.674, 6.536, 25.654], [1.286, 0.052, 22.06], [0.912, 2.403, 21.151], [2.814, 5.692, 19.874], [4.037, 0.643, 14.246], [2.51, 2.098, 11.765], [8.528, 8.509, 17.823], [4.474, 7.537, 16.61], [8.324, 0.471, 13.752], [2.27, 2.521, 14.049], [8.536, 5.597, 17.497], [1.21, 4.098, 19.805], [6.55, 8.108, 12.352], [6.899, 7.485, 15.737], [4.281, 8.39, 12.214], [6.34, 5.853, 17.265], [5.814, 9.103, 18.551], [7.693, 2.317, 14.678], [6.204, 5.892, 19.61], [9.871, 9.364, 14.222], [10.49, 3.245, 15.206], [1.945, 7.844, 12.269], [1.02, 4.96, 17.715], [3.35, 8.335, 20.656], [3.561, 4.44, 14.251], [0.583, 9.77, 12.381], [2.533, 6.443, 17.705], [6.469, 4.686, 15.321], [10.464, 1.369, 13.218], [10.034, 5.171, 15.954], [6.971, 6.405, 13.722], [2.633, 6.247, 15.394], [7.927, 9.491, 19.757]]}, "structure_after_r2SCAN": {"cell_angstrom": [10.5, 10.5, 31.0], "elements": "O Si O Si O O O O O O Si O Si O O O O Si O Si O O O Si O O Si O O O O Si Si Si O O Si O Si O O O O O O O Si Si Si O Si O Si Si O Si O O O O Si O Si Si O O O O O O Si O O Hf O O O O O O O Hf O O Hf O O Hf Hf Hf Hf O O O O O Hf O O O O O Hf O Hf Hf Hf O Hf O Hf Hf O O O Hf O Hf Hf O O O O Hf O O O O O O Hf O O Hf O O Hf O O Hf Hf O O O O Sm Sm O O Sm O O Sm O O Sm Sm O O O O O O O O Sm Sm Sm O O Sm Sm O Sm", "tags": "100011000101101101011011100110011111000111001110001001111000010000000100112112122211122211122211212112212121122112112112212212222112221121122211111111111111111111111111111111", "positions_angstrom": [[1.055, 3.276, 10.2], [8.499, 0.38, 6.519], [6.005, 5.307, 8.111], [9.253, 5.872, 7.054], [7.098, 1.975, 12.02], [6.914, 3.839, 10.094], [2.183, 1.842, 8.299], [8.112, 10.235, 7.962], [0.698, 2.908, 6.379], [6.636, 9.073, 9.724], [9.8, 2.844, 7.226], [10.03, 5.416, 10.458], [0.952, 1.83, 9.362], [5.594, 0.103, 7.492], [3.587, 4.416, 12.198], [8.637, 9.872, 11.568], [1.512, 9.627, 7.968], [7.566, 8.769, 11.088], [10.091, 1.973, 8.562], [9.54, 6.844, 9.887], [4.312, 4.333, 9.674], [7.318, 10.379, 5.507], [6.54, 1.013, 9.789], [3.816, 5.327, 10.871], [5.52, 10.604, 12.41], [7.854, 5.862, 6.221], [1.434, 7.113, 6.204], [10.693, 7.697, 16.635], [2.802, 8.35, 9.932], [1.994, 0.681, 5.939], [9.397, 4.352, 7.592], [3.928, 7.54, 15.099], [0.787, 2.821, 13.891], [6.716, 3.528, 14.326], [7.093, 4.354, 12.798], [3.661, 8.953, 14.399], [5.011, 2.874, 6.304], [5.503, 6.865, 6.003], [4.252, 7.87, 6.011], [8.316, 7.321, 10.792], [5.27, 2.804, 14.159], [1.11, 0.742, 10.477], [9.069, 6.907, 8.317], [4.816, 9.271, 5.295], [0.332, 7.788, 10.224], [2.26, 5.809, 10.457], [7.554, 3.434, 11.51], [2.5, 8.381, 8.36], [2.096, 2.129, 6.695], [8.59, 2.023, 6.496], [1.802, 7.308, 10.788], [5.71, 4.23, 5.722], [5.738, 3.947, 8.987], [10.508, 4.065, 11.182], [9.131, 3.259, 11.354], [5.864, 1.187, 11.27], [0.723, 4.024, 12.648], [1.685, 7.072, 7.824], [0.053, 6.23, 6.086], [9.991, 10.393, 6.212], [1.025, 9.971, 6.438], [4.62, 2.082, 10.94], [6.66, 10.376, 8.674], [6.28, 5.552, 6.51], [3.852, 8.416, 7.478], [5.303, 1.534, 5.422], [3.381, 3.003, 6.27], [5.571, 2.79, 7.848], [1.128, 8.597, 5.609], [4.698, 6.609, 11.122], [5.718, 0.02, 5.869], [2.946, 6.941, 5.518], [3.472, 3.442, 20.455], [1.574, 9.718, 20.348], [6.645, 9.765, 23.98], [9.184, 6.774, 14.483], [1.41, 5.745, 22.129], [6.643, 4.518, 23.981], [1.187, 8.275, 21.718], [8.396, 4.192, 25.792], [8.395, 9.444, 25.793], [4.893, 5.633, 24.275], [4.656, 5.113, 18.048], [8.733, 2.827, 21.081], [10.097, 1.557, 21.645], [10.144, 9.766, 23.977], [1.402, 1.75, 25.74], [8.394, 10.881, 24.267], [4.832, 4.915, 20.04], [2.995, 1.893, 21.608], [6.772, 7.026, 21.499], [10.147, 1.792, 23.786], [4.896, 1.75, 25.739], [3.141, 4.52, 23.982], [6.041, 3.77, 21.112], [4.923, 0.243, 16.165], [4.895, 10.88, 24.268], [4.824, 0.831, 22.074], [1.392, 4.19, 25.8], [7.748, 10.165, 15.605], [2.743, 0.113, 12.519], [6.644, 7.043, 23.79], [3.144, 8.296, 25.372], [8.372, 5.987, 22.204], [3.144, 3.043, 25.367], [4.993, 10.147, 20.314], [10.144, 3.046, 25.368], [8.92, 7.991, 20.491], [9.102, 8.47, 15.638], [1.39, 9.443, 25.794], [1.394, 5.631, 24.274], [10.128, 6.886, 21.678], [10.326, 10.77, 20.063], [3.147, 1.796, 23.78], [8.38, 0.485, 22.159], [2.94, 7.12, 21.712], [4.89, 4.19, 25.796], [9.862, 7.302, 18.497], [6.174, 9.416, 16.657], [10.147, 4.515, 23.981], [8.387, 1.753, 25.737], [6.508, 1.059, 20.057], [1.4, 7.003, 25.744], [1.393, 10.882, 24.266], [3.083, 0.631, 20.001], [3.149, 7.046, 23.787], [3.143, 9.771, 23.985], [10.144, 7.042, 23.79], [8.396, 7.002, 25.745], [10.279, 5.915, 19.982], [6.938, 2.153, 21.631], [6.642, 1.793, 23.781], [4.895, 9.44, 25.793], [6.645, 8.294, 25.372], [4.784, 6.735, 13.96], [1.2, 8.318, 18.961], [10.144, 8.298, 25.369], [4.876, 6.184, 21.962], [6.37, 8.925, 21.195], [6.642, 3.045, 25.365], [8.396, 5.632, 24.272], [4.894, 7.0, 25.749], [1.5, 0.432, 22.15], [1.152, 2.813, 21.402], [3.039, 6.068, 19.998], [4.07, 0.782, 14.287], [2.652, 2.207, 11.674], [8.54, 8.716, 17.823], [4.652, 7.788, 16.57], [8.398, 0.665, 13.711], [2.445, 2.606, 14.003], [8.84, 5.862, 17.464], [1.398, 4.436, 19.897], [6.624, 8.328, 12.33], [7.059, 7.699, 15.691], [4.279, 8.576, 12.172], [6.584, 6.063, 17.299], [5.926, 9.507, 18.613], [7.951, 2.64, 14.678], [6.43, 6.286, 19.702], [9.943, 9.537, 14.196], [10.799, 3.404, 15.254], [1.942, 7.821, 12.279], [1.284, 5.33, 17.778], [3.534, 8.705, 20.643], [3.825, 4.598, 14.352], [0.631, 9.809, 12.285], [2.762, 6.912, 17.852], [6.366, 4.852, 15.218], [10.622, 1.512, 13.236], [10.466, 5.474, 15.912], [7.131, 6.6, 13.636], [2.753, 6.444, 15.469], [8.115, 9.938, 19.762]]}, "notes_on_the_results": {"known_limit": "Where our DFT code holds a lanthanide's 4f shell in the core, it uses pslibrary's PAW files with an added f projector. That projector was set by agreement with VASP, so a repeat in VASP isn't wholly independent. "}, "run_times": ["melt and quench of 2 cells with the learned potential PET-MAD, 64 runs (174 atoms): 2,109 to 6,602 s each on 4 vCPUs (AMD EPYC, Intel Xeon).", "r²SCAN relaxation in our DFT code, 126 runs (174 atoms): 210 to 1,578 s each on 16 vCPUs (AMD EPYC, Intel Xeon).", "HSE06 single point in our DFT code, 4 runs (174 atoms): 785 to 1,140 s each on 16 vCPUs (AMD EPYC, Intel Xeon)."]}